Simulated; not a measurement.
{"formula": "NiPdSb", "space_group": "P4/nmm", "property": "Mössbauer parameters", "of": {"nucleus": "121Sb"}, "method": {"name": "r²SCAN", "program": "dft", "known_error": "In our tests its isomer shifts missed 16 measured ones by 0.5 mm/s on average, and its quadrupole couplings missed 83 measured ones of various elements, three of them Sb's, by 10% in the median."}, "notes": ["The parameters are for atoms at rest. Velocities are for the γ ray of 37.13 keV. The coupling is eQVzz, for the ground level's tabulated quadrupole moment Q of −543 mb (Stone, IAEA, INDC(NDS)-0833, 2021).", "The isomer shift is against InSb, from the density at the nucleus by a straight line that is fitted to the measured shifts of 16 sites. In our tests that line put InSb itself at +0.47 mm/s, and not at zero. How well it ranks similar crystals hasn't been tested.", "Spin–orbit coupling is left out, which can move the gradients at and beside Sb. In our tests it moved some heavy elements' by next to nothing, and Bi's in Bi₂Se₃ by over half."], "values": {"sites": {"Sb": {"isomer_shift_mm_per_s": 1.2, "quadrupole_coupling_mm_per_s": 2.12, "Vzz_1e21_V_per_m2": -4.84, "asymmetry": 0, "Vzz_axis": "along c (towards a neighbouring Pd)"}}}, "structure": {"origin_choice": 2, "cell": {"a": 3.975, "c": 6.186}, "sites": [["Ni", "2a", 0.75, 0.25, 0], ["Pd", "2c", 0.25, 0.25, 0.3021], ["Sb", "2c", 0.25, 0.25, 0.7373]], "relaxed_in": "r²SCAN", "starting_structure": "a calculated one from the Alexandria database"}, "ground_state": {"method": "r²SCAN", "program": "dft", "energy_above_hull_meV_per_atom": 47, "magnetic_order": "none"}, "notes_on_the_results": {"notes": ["By Löwdin's projections, Sb's valence shell holds 1.64 s and 3.50 p electrons, of which the p orbital along the axis of Vzz holds 1.20 electrons, and the two across it 1.15 each on average. These counts move charge from anions to cations, so they compare only between sites with like neighbours, and to about 0.03 electron. In our tests an imbalance of under 0.2 electron followed the gradient poorly. In a few test crystals an s electron was worth about −19 mm/s of shift, and a p electron +1."]}, "run_times": {"this_property": ["r²SCAN single point with electric field gradients (6 atoms, 4,046 k-points): 14 s on 16 vCPUs (AMD EPYC).", "r²SCAN single point with electric field gradients (6 atoms, 1,792 k-points): 24 s on 4 vCPUs (AMD EPYC).", "r²SCAN single point (6 atoms, 968 k-points): 21 s on 4 vCPUs (AMD EPYC).", "Together these used 6.7 vCPU-minutes."]}}